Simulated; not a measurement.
{"formula": "SrLaAgSe2S", "space_group": "Cmcm", "property": "dielectric response", "method": {"name": "r²SCAN perturbation theory for the field, and r²SCAN+rVV10 finite displacements for the vibrations, at 0 K", "program": "dft", "known_error": "In our tests against measurements, in r²SCAN, electronic permittivities over 5, in transition metals' compounds, were typically 16% too high (12 crystals), and static ones under 20 in those compounds were 13% off (10, mostly measured at room temperature)."}, "notes": ["The indices and the reflectance, at normal incidence, hold well below the gap and above the vibrations, and the polarisability is by Clausius and Mossotti's relation. A single permittivity is a mean over directions, and the single index and the reflectance follow from the mean electronic permittivity. The principal indices are listed lowest first, and the birefringence is their spread.", "Tensors have x along a and y in the plane of a and b, and a Born tensor is that of the atom at its site's listed position, with a row for each direction of the field.", "The listed frequencies are harmonic, at Γ and transverse, with each degenerate set given once. Stability away from Γ wasn't calculated.", "The remaining notes are on the crystal's structure and ground state.", "r²SCAN+rVV10 puts Cu's and Ag's filled d levels too high, so such a compound's gap is typically 0.6 to 1.1 eV too narrow, and can close."], "values": {"static_permittivity": 15.1, "electronic_permittivity": 6.36, "ionic_permittivity": 8.74, "refractive_index": 2.52, "principal_refractive_indices": [2.466, 2.526, 2.576], "birefringence": 0.11, "reflectance_below_the_gap": 0.187, "electronic_polarisability_Å3_per_formula_unit": 23.9, "static_permittivity_tensor": [[15.0, 0, 0], [0, 12.5, 0], [0, 0, 17.7]], "electronic_permittivity_tensor": [[6.63, 0, 0], [0, 6.08, 0], [0, 0, 6.38]], "born_charges_e": [{"site": "Ag", "mean": 0.57, "tensor": [[0.63, 0, 0], [0, 0.65, 0], [0, 0, 0.44]]}, {"site": "Sr", "mean": 2.82, "tensor": [[2.66, 0, 0], [0, 3.17, 0], [0, 0, 2.62]]}, {"site": "La", "mean": 3.83, "tensor": [[4.45, 0, 0], [0, 2.76, -0.34], [0, -0.27, 4.27]]}, {"site": "Se", "mean": -2.36, "tensor": [[-2.69, 0, 0], [0, -2.23, 0.24], [0, 0.42, -2.14]]}, {"site": "S", "mean": -2.51, "tensor": [[-2.35, 0, 0], [0, -2.11, 0], [0, 0, -3.05]]}], "infrared_active_frequencies_cm-1": [50, 71, 76, 83, 92, 96, 115, 125, 133, 134, 169, 172, 176, 205, 224, 229], "permittivity_that_each_adds": [0.3, 0.09, 0.14, 1.41, 0.07, 0.01, 1.07, 0.18, 2.23, 1.34, 0.02, 0.47, 0.01, 0.72, 0.42, 0.28], "other_optical_frequencies_cm-1": [58, 60, 61, 65, 83, 84, 107, 120, 126, 126, 134, 146, 176, 178, 223, 231, 249], "highest_polar_longitudinal_frequency_cm-1": 256}, "structure": {"cell": {"a": 4.251, "b": 13.63, "c": 10.77}, "sites": [["Ag", "4c", 0, 0.4772, 0.25], ["Sr", "4c", 0, 0.7426, 0.25], ["La", "4a", 0, 0, 0], ["Se", "8f", 0, 0.352, 0.065], ["S", "4c", 0, 0.0852, 0.25]], "relaxed_in": "r²SCAN+rVV10", "starting_structure": "a calculated one from the Open Quantum Materials Database"}, "ground_state": {"method": "r²SCAN+rVV10", "program": "dft", "energy_above_hull_meV_per_atom": 26, "magnetic_order": "none"}, "notes_on_the_results": {"notes": ["Of the 8.74 that the ions add to the mean permittivity, 2.23 comes from the vibration at 133 cm⁻¹ (kinetic energy 48% Se and 44% La), 1.41 from that at 83 cm⁻¹ (49% Sr, 23% Se and 22% La) and 1.34 from that at 134 cm⁻¹ (46% Se, 37% La and 15% Ag). The lowest vibration that adds 0.1 or more is at 50 cm⁻¹ (34% La, 30% Sr and 27% Se), and adds 0.30. The polar vibrations' mean frequency, weighted by what each adds and taken over inverse squares, is 111 cm⁻¹.", "The lowest optical vibration's kinetic energy is 34% La, 30% Sr and 27% Se, and the highest one's 97% S.", "The structure's symmetry forbids piezoelectricity."]}, "run_times": {"this_property": ["r²SCAN+rVV10 finite-difference Γ-point phonons with their ground state (12 atoms, 81 k-points): 95 s on 16 vCPUs (AMD EPYC).", "r²SCAN DFPT permittivity and Born charges with their ground state (12 atoms, 81 k-points, further k-points of its own for the field's response): 35 s on 16 vCPUs (AMD EPYC).", "Together these used 35 vCPU-minutes."]}}